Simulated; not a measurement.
{"formula": "Nb4CuSi", "space_group": "P4/mcc", "property": "Bader charges", "method": {"name": "r²SCAN, with Bader's analysis of the density", "program": "our DFT code", "known_error": "In our tests on over 100 crystals, our DFT code's and VASP's mean charges of an element differed by 0.01 e in the median, and by about 0.3 e at most, in perchlorates, where our DFT code's match a calculation with all the electrons."}, "notes": ["A Bader charge is not an oxidation state: in a salt it's usually smaller, and in an alloy it also counts how the atoms share the space.", "Our own script averages the atoms' charges, and gives any maximum of the density on a bond between two like atoms of a non-metal or metalloid to those atoms.", "Electrons between the atoms, as in an electride, count as an atom's unless the density has a maximum there."], "values": {"mean_charges_e": {"Nb": 0.6, "Cu": -1.13, "Si": -1.26}, "mean_basin_volumes_Å3": {"Nb": 16.4, "Cu": 14.8, "Si": 16.4}}, "structure": {"cell": {"a": 6.209, "c": 5.029}, "sites": [["Nb", "8m", 0.1591, 0.3416, 0], ["Cu", "2a", 0, 0, 0.25], ["Si", "2c", 0.5, 0.5, 0.25]], "relaxed_in": "r²SCAN", "starting_structure": "a calculated one from the Materials Project"}, "ground_state": {"method": "r²SCAN", "program": "our DFT code", "energy_above_hull_meV_per_atom": 52, "magnetic_order": "none"}, "run_times": {"this_property": ["Our DFT code, r²SCAN single point with Bader charges (12 atoms, 448 k-points): 35 s on 4 vCPUs (AMD EPYC)."]}}